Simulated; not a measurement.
{"formula": "CsSbClF3", "space_group": "I-42m", "property": "refractive index and optical absorption", "method": {"name": "r²SCAN by independent particles, moved to HSE06's gap, without excitons, local fields, phonons or spin–orbit coupling", "program": "dft", "known_error": "In our tests on 54 crystals with direct gaps over 1.2 eV, it missed the refractive index measured below the gap by 3% on average, while Abbe numbers were about a quarter too high, and absorption near the edge was often only half the measured."}, "notes": ["Local fields, which are strong in a molecule or a molecular ion, would lower the index most along its bonds, and can halve the birefringence. If p, d or f levels of Sb form a band edge, spin–orbit coupling mixes them, which can brighten a weak or forbidden transition, though not one that parity forbids, and can shrink the spread between polarisations.", "The onsets rest on HSE06's gap, which is too narrow in such halides, and leave out excitons, which lower a real edge and so take back part of that error. In our tests on five, that gap lay from 1.5 eV under the measured edge of absorption to 0.3 above it.", "Coordinates of k are in the reciprocal axes of the conventional cell.", "The remaining notes are on the crystal's structure and ground state.", "The gap of a halide in r²SCAN is typically 25 to 35% too narrow, by our tests.", "With spin–orbit coupling a gap in r²SCAN is usually too narrow, so it needn't be nearer the real one than the gap without."], "caution": "Some of these results are doubtful; see the notes after them.", "values": {"refractive_index_at_long_wavelengths": 1.69, "electronic_permittivity": 2.87, "refractive_index_at_589_nm": 1.73, "refractive_index_at_589_nm_by_polarisation": {"across c": 1.79, "along c": 1.61}, "birefringence_at_long_wavelengths": 0.153, "birefringence_at_589_nm": 0.183, "abbe_number": 25, "onset_of_direct_absorption_at_1_per_μm_eV": 4.8, "onset_above_band_gap_eV": 0.04, "onset_of_direct_absorption_at_10_per_μm_eV": 4.82, "direct_absorption_at_589_nm_per_μm": 0, "efficiency_of_an_ideal_solar_cell_0.5_μm_thick_by_direct_absorption_percent": 0.0}, "structure": {"cell": {"a": 9.898, "c": 11.705}, "sites": [["Cs", "4d", 0, 0.5, 0.25], ["Cs", "4e", 0, 0, 0.1964], ["Sb", "8i", 0.2105, 0.2105, 0.459], ["Cl", "8f", 0.2912, 0, 0], ["F", "8i", 0.2209, 0.2209, 0.8148], ["F", "16j", 0.0316, 0.2243, 0.3829]], "relaxed_in": "r²SCAN", "starting_structure": "a measured one from the Crystallography Open Database"}, "ground_state": {"method": "r²SCAN", "program": "dft", "energy_above_hull_meV_per_atom": 0, "magnetic_order": "none"}, "notes_on_the_results": {"notes": ["Every transition is moved up by 0.66 eV, which makes the least direct gap 4.80 eV, as in HSE06. The band gap in HSE06 is 4.75 eV, and without phonons nothing is absorbed between the two.", "The transition across r²SCAN's least direct gap, at the zone-boundary point k = (0, 0, 1), is forbidden or nearly so: its Kane energy 2|p|²/m is under 0.01 eV. The first transition at that point whose mean Kane energy is 1 eV or more lies 0.05 eV higher. But absorption is strong just above that gap, so the transition across the least direct gap doesn't describe the edge.", "Some polarisation reaches 1 per μm at 4.80 eV, and at 6.05 eV all of them do, a spread of 1.25 eV. By axis, it is first reached at 4.80 eV across c and 6.05 eV along c.", "Up to 12 eV, the mean ε₂, smoothed, has 6 peaks, of which the lowest in energy and the most prominent are 2.9 at 5.0 eV, 3.4 at 5.7 eV, 1.6 at 6.9 eV and 3.2 at 10.2 eV.", "Spin–orbit coupling, which is left out, narrows the least direct gap by 0.21 eV, and may move the onsets by as much."]}, "run_times": {"this_property": ["HSE06 single point with band energies (24 atoms, 2×2×2 k-mesh, bands at 2 k-points): 37 s on 16 vCPUs (AMD EPYC).", "r²SCAN single point with independent-particle optics, 2 runs (24 atoms, 3×3×3 k-mesh): 34 s (1 k-point for the optics, 54 empty bands) and 13 min (106 empty bands) on 4 vCPUs (AMD EPYC).", "Together these used 66 vCPU-minutes."]}}